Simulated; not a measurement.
{"formula": "K2Cd2(SO4)3", "space_group": "P2_12_12_1", "property": "band gap", "method": {"name": "HSE06, without phonons or spin–orbit coupling, but for the values that name the coupling", "program": "dft", "known_error": "In our tests on crystals other than halides to which it gave 4 to 6 eV, HSE06 missed 14 measured band gaps by 0.4 eV on average, nearly always too narrow, and 28 edges of absorption by as much, either way."}, "values": {"band_gap_eV": 5.9, "gap_type": "direct", "valence_top_at": "Γ", "conduction_bottom_at": "Γ", "least_direct_gap_eV": 5.9, "band_gap_with_spin_orbit_eV": 5.9}, "structure": {"cell": {"a": 10.165, "b": 10.211, "c": 10.307}, "sites": [["K", "4a", 0.0623, 0.0328, 0.0608], ["K", "4a", 0.1939, 0.33, 0.6853], ["Cd", "4a", 0.0723, 0.8959, 0.4096], ["Cd", "4a", 0.1686, 0.6967, 0.841], ["S", "4a", 0.0269, 0.2112, 0.3713], ["S", "4a", 0.132, 1.0006, 0.7147], ["S", "4a", 0.2504, 0.3871, 0.0055], ["O", "4a", 0.0136, 0.5793, 0.1758], ["O", "4a", 0.0308, 0.0981, 0.6826], ["O", "4a", 0.0385, 0.3024, 0.261], ["O", "4a", 0.074, 0.7615, 0.0382], ["O", "4a", 0.0761, 0.9009, 0.8043], ["O", "4a", 0.1177, 0.3301, 0.9882], ["O", "4a", 0.1571, 0.2015, 0.4357], ["O", "4a", 0.1553, 0.6902, 0.4269], ["O", "4a", 0.1798, 0.9336, 0.5957], ["O", "4a", 0.2078, 0.6092, 0.6428], ["O", "4a", 0.2447, 0.0683, 0.7758], ["O", "4a", 0.2449, 0.4764, 0.4565]], "relaxed_in": "r²SCAN", "starting_structure": "a measured one from the Crystallography Open Database"}, "ground_state": {"method": "r²SCAN", "program": "dft", "energy_above_hull_meV_per_atom": 0, "band_gap_eV": 4.68, "magnetic_order": "none"}, "notes_on_the_results": {"notes": ["Spin–orbit coupling doesn't change the gap in r²SCAN on this structure, and so is taken not to change HSE06's."]}, "run_times": {"this_property": ["HSE06 single point with band energies (76 atoms, 4 k-points, bands at 4 k-points): 86 s on 32 vCPUs (Intel Xeon).", "r²SCAN+SOC single point with band energies (76 atoms, 3×3×3 k-mesh, with a search for the band edges over many further k-points): 16 min on 16 vCPUs (Intel Xeon).", "Together these used 5.1 vCPU-hours.", "Of these, the runs added for a study of the band edges with spin–orbit coupling (methods run: r²SCAN+SOC) used 4.4 vCPU-hours.", "A calculation may also rest on runs that weren't added for it."]}}